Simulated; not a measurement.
{"formula": "Cu2Zn", "space_group": "I4_1/amd", "property": "orbital make-up of the electronic states", "method": {"name": "r²SCAN, with Löwdin's projections of the states", "program": "our DFT code", "known_error": "In our tests on 61 crystals, our DFT code and VASP agreed within 0.05 eV on a centre and 1 point on a share nine times in ten, but another choice of orbitals often changes a share by 10 to 60% of itself, and typically moves a centre by 0.1 eV, or by 0.3 for an early metal's d and 0.7 for a metal's p."}, "notes": ["Our DFT code projects the states on free atoms' orbitals, made orthogonal by Löwdin's method, and our own script averages over energy, so counts and shares are approximate.", "A shell's centre is the mean energy of the middle 80% of its filled states, over all its element's atoms, and its marks are the means around their 10% and 90% points. Its count includes its share of the bonds, so a formally empty shell has one too.", "In our tests against measurement (in arXiv:1505.05245 and arXiv:2007.11150), r²SCAN put the d states of Zn and Cd 1.6 to 3.2 eV too high.", "Energies are from the Fermi level, and states are counted down to −12 eV, or −17 for Zn 3d. A shell may have gaps between its marks, so its centre is a mean and needn't be a level. Weight in a distant band can pull a mark far out, and the centre too.", "Densities of states are of both spins, and are converged to about 5%, except beside narrow peaks and in dips. Those at the Fermi level are averaged over about 0.1 eV, so beside a steep edge they take in its tail."], "caution": "Some of these results are doubtful; see the notes after them.", "structure": {"origin_choice": 2, "cell": {"a": 3.636, "c": 21.963}, "sites": [["Cu", "8e", 0, 0.25, 0.1255], ["Cu", "8e", 0, 0.25, 0.2922], ["Zn", "8e", 0, 0.25, 0.7934]], "relaxed_in": "r²SCAN", "starting_structure": "a calculated one from the Alexandria database"}, "values": {"filled_shells": {"Cu 3d": {"electrons_per_atom": 9.8, "centre_eV": -3.27, "lower_mark_eV": -4.6, "upper_mark_eV": -2.2}, "Zn 3d": {"electrons_per_atom": 10.0, "centre_eV": -7.79, "lower_mark_eV": -8.2, "upper_mark_eV": -7.1}}, "states_at_the_fermi_level_per_eV_per_atom": 0.28, "mean_states_per_eV_per_atom_in_ranges_from_the_fermi_level": {"−1.5 to 0 eV": 0.3, "−0.3 to 0 eV": 0.28, "0 to 0.3 eV": 0.27, "0 to 1.5 eV": 0.24}, "shares_at_the_fermi_level_percent": {"Cu 3d": 21, "Zn 3d": 1, "the rest": 78}, "states_at_the_fermi_level_per_eV_per_atom_of_its_element": {"Cu 3d": 0.09, "Zn 3d": 0.007}}, "ground_state": {"method": "r²SCAN", "program": "our DFT code", "energy_above_hull_meV_per_atom": 3, "magnetic_order": "none"}, "notes_on_the_results": {"notes": ["Within 1.5 eV of the Fermi level the density of states, per eV and atom and averaged over about 0.1 eV, is highest (0.40) at the lower end of that range. Within 1.5 eV of the Fermi level it is lowest (0.20) at the upper end of that range.", "The rest of the states lies in shells that aren't named, such as most elements' outer s, or in no orbital, as between the atoms. At the Fermi level it is so large that the named shells are a poor description. Most metals' empty p shells aren't projected on, so their neighbours' counts and shares take in part of that weight."]}, "run_times": {"this_property": ["Our DFT code, r²SCAN single point with density of states (12 atoms, 10×10×10 k-mesh, 18×18×18 k-mesh for the density of states): 63 s on 16 vCPUs (Intel Xeon)."]}}